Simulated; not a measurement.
{"formula": "PbSnO3", "space_group": "Fd-3m", "property": "electric field gradients and quadrupole couplings", "method": {"name": "r²SCAN", "program": "dft", "known_error": "In our tests on 74 crystals, 83 quadrupole couplings of various elements lay typically 10% from the measured ones, and within 25% four times in five, though small ones can be far off."}, "notes": ["The gradients are for atoms at rest. Vzz is the tensor's principal value of largest size. A coupling is the size of eQVzz/h, for the isotope's tabulated quadrupole moment Q (Stone, IAEA, INDC(NDS)-0833, 2021).", "Spin–orbit coupling is left out, which can move the gradients at and beside Pb and Sn. In our tests it moved some heavy elements' by next to nothing, and Bi's in Bi₂Se₃ by over half.", "We haven't compared a gradient at Pb with measurement, so the known error doesn't cover it.", "The remaining notes are on the crystal's structure and ground state.", "A real form can lie above another if it is made at high pressure or temperature. DFT can also misrank two forms, as r²SCAN puts rutile above anatase, and hcp Co above bcc."], "caution": "Some of these results are doubtful; see the notes after them.", "values": {"sites": {"Pb": {"Vzz_1e21_V_per_m2": 29.6, "asymmetry": 0.0}, "Sn": {"Vzz_1e21_V_per_m2": 6.37, "asymmetry": 0.0}, "O": {"Vzz_1e21_V_per_m2": -5.96, "asymmetry": 0.23, "Vzz_axis": "along ⟨110⟩", "isotope": "17O", "quadrupole_coupling_size_MHz": 3.69, "highest_NQR_line_MHz": 1.1}}}, "structure": {"origin_choice": 2, "cell": {"a": 10.621}, "sites": [["Pb", "16c", 0, 0, 0], ["Sn", "16d", 0.5, 0.5, 0.5], ["O", "48f", 0.42, 0.125, 0.125]], "relaxed_in": "r²SCAN", "starting_structure": "a calculated one from the Materials Project"}, "ground_state": {"method": "r²SCAN", "program": "dft", "energy_above_hull_meV_per_atom": 179, "magnetic_order": "none"}, "notes_on_the_results": {"notes": ["By Löwdin's projections, O's p orbital along the axis of Vzz holds 1.78 electrons, and the two across it 1.63 each on average. These counts move charge from anions to cations, so they compare only between sites with like neighbours, and to about 0.03 electron. In our tests an imbalance of under 0.2 electron followed the gradient poorly.", "At Pb and Sn, a coarser mesh of k-points may change the gradient by up to a quarter, or by 0.04 × 10²¹ V/m² where it is small.", "The remaining notes are on the crystal's structure and ground state.", "Another structure of this formula, one from OQMD in space group R-3, lies 159 meV per atom below the crystal."]}, "run_times": {"this_property": ["r²SCAN single point with electric field gradients (20 atoms, 9×9×9 k-mesh): 8 s on 16 vCPUs (AMD EPYC).", "r²SCAN single point with electric field gradients (20 atoms, 7×7×7 k-mesh): 8 s on 4 vCPUs (AMD EPYC).", "r²SCAN single point (20 atoms, 7×7×7 k-mesh): 13 s on 4 vCPUs (AMD EPYC).", "Together these used 3.5 vCPU-minutes."]}}